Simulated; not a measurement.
{"step": "Si–H + HCl → Si–Cl + H₂", "site": "a dangling bond on Si, backed by two O and one Si", "place": "1.4 Å into the amorphous SiO₂ from interface 1, strained Si₀.₇₅Ge₀.₂₅(110) under SiO₂", "stack": "SiO₂ on strained Si₀.₇₅Ge₀.₂₅(110)", "series": ["a molecule that takes the H off one passivated site (at H123, a dangling bond on Si, backed by two O and one Si) in a stack of SiO₂ on strained Si₀.₇₅Ge₀.₂₅(110), by the molecule", "the step X–H + HCl → X–Cl + H₂ (X is the site's own atom), at the dangling bonds in a stack of SiO₂ on strained Si₀.₇₅Ge₀.₂₅(110)", "X–H + HCl → X–Cl + H₂ (X is the site's own atom), at the dangling bond that H123 leaves in a stack of SiO₂ on Si(110), and in stacks of the same bonding, by the channel's share of Ge"], "model": "The clean cell has 231 atoms and is 10.9 × 11.5 Å in the plane. It repeats 19 Å of Si₀.₇₅Ge₀.₂₅ and 12 Å of amorphous SiO₂, with no vacuum. In the plane the Si₀.₇₅Ge₀.₂₅ has r²SCAN's lattice constant of Si (a = 5.444 Å). The alloy has its share of Ge in each plane, at random, but its atoms that bond to the film's anions are all Si, and so are those that bear H. Its band edges are those of a 16-atom cell, which in r²SCAN lay within 0.06 eV (about 10% of the gap) of the mean of six random 64-atom ones. The film is one small, fully bonded network of about 2.3 g/cm³, which stands in for the glass. The channel's atoms with one, two and three bonds to O number 10, 1 and 0 at interface 1, and 10, 0 and 0 at interface 2. The cell has the bonds of a model of SiO₂ on Si(110). That is one of 48 networks that were annealed by switching bonds under a model of springs, with six H atoms on chosen sorts of site. The learned potential PET-MAD relaxed the lowest, and r²SCAN chose among eight for a low energy, a clean gap, a small field in the channel and a usual density. The cell was aged until 47 anneals and pushes with PET-MAD proposed nothing that r²SCAN put 0.01 eV lower. r²SCAN then relaxed its atoms and its period. A real interface has many local structures, and this is only one.", "method": "Plane-wave PAW DFT in our DFT code, with waves that fade out about a cutoff of 510 eV and end at 561, the one k-point (¼, ¼, ¼) and 0.01 eV of Gaussian smearing. A model of springs sketched routes for this step, with its possible partners and the sides from which they meet. A learned potential followed those, and proposed 2 routes. The meta-GGA r²SCAN took a single point at each one's top, and relaxed the ends of each, with all atoms free in a fixed lattice. It ran a climbing-image nudged elastic band of five inner images on 1 of them. The screened hybrid HSE06 then relaxed that route's ends and band again. The values in the double range-separated hybrid HISS are single points on HSE06's structures. The values in r²SCAN+rVV10 and the GGA RPBE are single points on r²SCAN's structures. The periodic images of each stage's fitted dipole are removed by this study's own model of layered dielectrics. Every functional's start, top and end were solved with a search for lower electronic states. This is one step at one site of one model, and another mechanism can be lower. The energies have no vibrations, tunnelling or temperature.", "known_errors": "Against 10 measured activation energies of H₂'s reaction with dangling bonds and of the H's loss, with zero-point terms, HSE06 was 0.35 eV off on average (16% of their size). That missed our marks, but beat predicting no change between like cases. The others' mean misses were: HISS 0.36 eV (17%), r²SCAN 0.39 eV (18%). At the Si and Ge of a channel, its barriers counted from H₂ in the gas were on average 0.33 eV too low (21%), and its energies to free an H atom 0.48 eV too high (18%). Some of the measured barriers count from H₂ dissolved in the oxide, which could move that first error by 0.1 eV (6%) either way. Those are all in Si, SiGe, SiC or SiO₂, and no other material's, passivant's or step's energy was checked. In 162 cases drawn at random, a wider search from another seed found a top over 0.1 eV lower in r²SCAN for 11, by up to 1.05 eV (65% of its barrier). In 124 cases, VASP's r²SCAN barrier on the same structures differed by 0.01 eV on average (0.9%). A site alone was relaxed once from the clean stack's structure, with no search for lower forms. ", "notes": ["In r²SCAN another route's end, with the products placed otherwise, lies 0.39 eV under this one's, so the barrier from there is that much higher."], "conventions": "The reaction energy is the end's less the start's. Each is this route's own local minimum, with the reactants or the products side by side, and their lowest form can lie well under it. Atoms keep their numbers in the clean stack, but for added ones and the site's own H, which follow those, and z runs across the layers. Each near atom is given in one periodic image, so a bond may cross the cell's edge. An IAO charge is an atom's charge in our DFT code's intrinsic atomic orbitals.", "bonds_in_HSE06": {"broken": ["Si122–H232", "Cl233–H234"], "formed": ["Si122–Cl233", "H232–H234"]}, "barrier_eV": {"HSE06": 1.33, "HISS": 1.47, "r²SCAN": 1.27, "r²SCAN+rVV10": 1.27, "RPBE": 1.26}, "reverse_barrier_eV": {"HSE06": 1.62, "HISS": 1.74, "r²SCAN": 1.62, "r²SCAN+rVV10": 1.64, "RPBE": 1.54}, "reaction_energy_eV": {"HSE06": -0.29, "HISS": -0.28, "r²SCAN": -0.36, "r²SCAN+rVV10": -0.37, "RPBE": -0.28}, "eV over the neutral passivated site alone and HCl in the gas": {"start": {"HSE06": 0.54, "HISS": 0.44, "r²SCAN": 0.31, "r²SCAN+rVV10": 0.03, "RPBE": 1.12}, "top": {"HSE06": 1.87, "HISS": 1.9, "r²SCAN": 1.58, "r²SCAN+rVV10": 1.3, "RPBE": 2.39}, "end": {"HSE06": 0.25, "HISS": 0.16, "r²SCAN": -0.04, "r²SCAN+rVV10": -0.34, "RPBE": 0.84}}, "eV over the neutral passivated site alone and H₂ in the gas": {"start": {"HSE06": 0.76, "HISS": 0.72, "r²SCAN": 0.77, "r²SCAN+rVV10": 0.68, "RPBE": 1.01}, "top": {"HSE06": 2.09, "HISS": 2.19, "r²SCAN": 2.03, "r²SCAN+rVV10": 1.95, "RPBE": 2.27}, "end": {"HSE06": 0.47, "HISS": 0.44, "r²SCAN": 0.41, "r²SCAN+rVV10": 0.31, "RPBE": 0.73}}, "reaction_energy_between_the_separated_parts_eV": {"HSE06": -0.22, "HISS": -0.28, "r²SCAN": -0.46, "r²SCAN+rVV10": -0.65, "RPBE": 0.12}, "agreement_of_the_functionals": {"spread_of_the_barrier": "0.21 eV, or 16% of HSE06's barrier", "all_give_the_reaction_energy_one_sign": true}, "paths": {"HSE06": {"distance_along_it_angstrom": [0.0, 1.04, 2.12, 3.06, 4.28, 5.79, 7.0], "uncorrected_energy_eV": [0.0, 0.18, 0.37, 1.33, 0.59, -0.06, -0.29], "lengths_angstrom": {"Si122–H232": [1.47, 1.48, 1.5, 1.71, 2.45, 3.08, 3.25], "Si122–Cl233": [3.1, 3.26, 3.07, 2.49, 2.1, 2.05, 2.05], "H232–H234": [2.68, 1.88, 1.51, 0.88, 0.75, 0.74, 0.74], "Cl233–H234": [1.3, 1.28, 1.31, 1.78, 2.31, 2.41, 2.59]}}, "r²SCAN": {"distance_along_it_angstrom": [0.0, 1.06, 2.08, 3.21, 4.59, 5.86, 7.11], "uncorrected_energy_eV": [0.0, 0.19, 0.3, 1.27, 0.45, -0.1, -0.35], "lengths_angstrom": {"Si122–H232": [1.48, 1.49, 1.5, 1.72, 2.58, 3.07, 3.25], "Si122–Cl233": [3.11, 3.27, 3.13, 2.49, 2.1, 2.06, 2.06], "H232–H234": [2.7, 1.91, 1.6, 0.88, 0.74, 0.74, 0.74], "Cl233–H234": [1.3, 1.28, 1.3, 1.81, 2.35, 2.41, 2.59]}}}, "hydrogen's_vibrations_in_r²SCAN": {"moving_atoms_with_all_others_held": ["H232", "H234"], "harmonic_modes_per_cm": {"start": [428, 554, 776, 846, 2211, 2625], "top": ["386i", 374, 942, 985, 1503, 2571], "end": [307, 353, 514, 537, 585, 4432]}, "zero_point_energy_to_add_eV": {"barrier": {"H": -0.066, "D": -0.047}, "reverse_barrier": {"H": -0.022, "D": -0.016}, "reaction_energy": {"H": -0.044, "D": -0.031}}}, "rates": {"about": "Estimates as (kT/h) exp(−barrier/kT), with any zero-point term above, and with no entropy or tunnelling. They are for atoms that already lie as at that end, so the supply of a reactant isn't in them. A barrier under 0.15 eV has none, nor has a path with no top between its ends, or an end that is held or that lies over a dip. The isotope ratio is from the harmonic partition functions of the modes above. An error of 0.1 eV is a factor of 18 at 125 °C, and of 6 at 400 °C.", "forward at 125 °C": {"log10_per_second": {"HSE06": -3.1, "HISS": -4.9, "r²SCAN": -2.3, "r²SCAN+rVV10": -2.3, "RPBE": -2.2}, "spread_in_decades": 2.7, "rate_over_that_with_D_for_every_moving_H": 2.0}, "forward at 400 °C": {"log10_per_second": {"HSE06": 3.7, "HISS": 2.6, "r²SCAN": 4.1, "r²SCAN+rVV10": 4.1, "RPBE": 4.2}, "spread_in_decades": 1.6, "rate_over_that_with_D_for_every_moving_H": 1.7}, "reverse at 125 °C": {"log10_per_second": {"HSE06": -7.3, "HISS": -8.8, "r²SCAN": -7.3, "r²SCAN+rVV10": -7.6, "RPBE": -6.3}, "spread_in_decades": 2.5, "rate_over_that_with_D_for_every_moving_H": 2.0}, "reverse at 400 °C": {"log10_per_second": {"HSE06": 1.2, "HISS": 0.3, "r²SCAN": 1.2, "r²SCAN+rVV10": 1.0, "RPBE": 1.8}, "spread_in_decades": 1.5, "rate_over_that_with_D_for_every_moving_H": 1.9}}, "electrons_in_HSE06": {"gap of Si₀.₇₅Ge₀.₂₅, eV": 0.9, "start": {"iao_charges": {"H232": -0.16, "Cl233": -0.19, "H234": 0.24, "Si122": 1.18}, "localised orbitals over the valence edge of Si₀.₇₅Ge₀.₂₅": [{"eV": -3.38, "spin": "both", "filling": 1.0, "largest_shares": {"Cl233": 0.24}}]}, "top": {"iao_charges": {"H232": -0.03, "Cl233": -0.42, "H234": 0.15, "Si122": 1.35}, "localised orbitals over the valence edge of Si₀.₇₅Ge₀.₂₅": [{"eV": -2.75, "spin": "both", "filling": 1.0, "largest_shares": {"Cl233": 0.42}}]}, "end": {"iao_charges": {"H232": 0.02, "Cl233": -0.28, "H234": -0.02, "Si122": 1.3}}}, "ends_in_HSE06": {"start": [{"atom": "H232", "bonds_angstrom": {"Si122": 1.474}}, {"atom": "Cl233", "bonds_angstrom": {"H234": 1.295}}, {"atom": "H234", "bonds_angstrom": {"Cl233": 1.295}}, {"atom": "Si122", "bonds_angstrom": {"H232": 1.474, "O228": 1.619, "O189": 1.625, "Si113": 2.311}, "bond_angles_degrees": [104.4, 107.2, 108.1, 108.3, 111.6, 116.5]}], "end": [{"atom": "H232", "bonds_angstrom": {"H234": 0.742}}, {"atom": "Cl233", "bonds_angstrom": {"Si122": 2.05}}, {"atom": "H234", "bonds_angstrom": {"H232": 0.742}}, {"atom": "Si122", "bonds_angstrom": {"O228": 1.608, "O189": 1.614, "Cl233": 2.05, "Si113": 2.344}, "bond_angles_degrees": [99.7, 107.4, 109.1, 111.2, 114.1, 115.1]}]}, "near_atoms_in_HSE06_angstrom": {"start": {"H234": [0.68, -1.33, 1.56], "H232": [-0.22, -0.07, -0.63], "Cl233": [1.68, -0.51, 1.7], "Si122": [1.08, -0.11, -1.31], "O202": [-0.96, -1.89, 1.28], "O189": [1.76, -1.55, -0.98], "O228": [1.92, 1.21, -0.87], "O163": [-1.7, 0.82, 1.95], "Si130": [-2.05, -0.77, 1.79], "H129": [1.25, 1.33, 2.92], "O193": [-1.55, 2.05, -2.2], "O175": [-3.16, -0.83, 0.6], "Si113": [0.55, -0.05, -3.56], "O205": [-1.45, -2.55, -2.39], "O207": [-3.43, 1.66, -0.44], "Si159": [-1.41, -3.47, 1.2], "Si154": [2.59, 2.63, -1.18], "Si155": [-2.65, 2.8, -1.29], "Si118": [-0.68, 1.94, -3.59], "Si142": [-4.02, 0.16, -0.38], "Si157": [2.73, -2.76, -1.38], "O128": [1.62, 2.15, 3.25], "Si117": [-0.54, -2.12, -3.7], "O176": [-4.06, -0.38, -1.9], "O225": [0.21, -0.94, 4.48], "O183": [-0.16, -4.32, 1.74], "O160": [4.01, 1.31, 2.31], "Si137": [-2.1, -3.92, -1.83], "O178": [2.85, -1.21, 4.32], "O165": [4.87, -1.13, 2.53]}, "top, those over 0.1 Å from the start": {"H234": [0.0, 0.0, 0.0], "H232": [-0.36, -0.01, -0.81], "Cl233": [1.26, -0.06, 1.26], "Si122": [1.29, -0.13, -1.23], "O202": [-1.05, -1.91, 1.21], "O228": [2.03, 1.27, -1.1], "H129": [1.24, 1.48, 2.69], "Si113": [0.55, -0.09, -3.45], "Si154": [2.67, 2.74, -1.23], "O128": [1.6, 2.05, 3.38], "O178": [2.75, -1.14, 4.14]}, "end, those over 0.1 Å from the start": {"H234": [-1.53, -0.01, -1.55], "H232": [-1.69, -0.73, -1.57], "Cl233": [0.23, 0.77, 0.18], "Si122": [1.46, -0.01, -1.26], "O189": [1.9, -1.48, -0.78], "O228": [2.65, 1.08, -1.22], "O163": [-1.79, 0.79, 2.07], "H129": [1.13, 1.46, 2.57], "O193": [-1.57, 2.17, -2.22], "Si113": [0.55, -0.06, -3.42], "O205": [-1.46, -2.65, -2.43], "Si154": [2.85, 2.69, -1.26], "O128": [1.54, 1.86, 3.34], "O225": [0.14, -0.95, 4.41], "O160": [3.9, 1.23, 2.29], "O178": [2.75, -1.13, 4.13]}}, "run_times": ["r²SCAN relaxation in our DFT code (231 atoms): 51 s on 16 vCPUs (AMD EPYC).", "r²SCAN single point with a search for lower states in our DFT code, 4 runs (231 to 233 atoms): 153 to 265 s each on 16 vCPUs (AMD EPYC, Intel Xeon).", "sketches of the reaction's routes from a model of springs: 5 s on 2 vCPUs (AMD EPYC).", "searches for saddles and their ends with a learned potential, and not DFT (233 atoms): 85 s on one shared H100.", "r²SCAN single point in our DFT code, 2 runs (233 atoms): 48 to 76 s each on 16 vCPUs (AMD EPYC, Intel Xeon 6975P-C).", "r²SCAN relaxation of a reaction's end in our DFT code, 5 runs (231 to 233 atoms): 174 to 264 s each on 16 vCPUs (Intel Xeon, Intel Xeon 6975P-C).", "r²SCAN elastic band in our DFT code (233 atoms): 1,843 s on 16 vCPUs (AMD EPYC 9755).", "r²SCAN single point with a search for lower states in our DFT code (231 atoms): 12 s on one H100.", "HSE06 relaxation in our DFT code (231 atoms): 279 s on 16 vCPUs (AMD EPYC).", "HSE06 single point with a search for lower states in our DFT code (231 atoms): 31 s on one H200.", "HSE06 relaxation of a reaction's end in our DFT code, 2 runs (233 atoms): 690 to 1,089 s each on 16 vCPUs (Intel Xeon).", "HSE06 elastic band in our DFT code (233 atoms): 2,894 s on 32 vCPUs (AMD EPYC).", "HSE06 single point with a search for lower states in our DFT code, 3 runs (233 atoms): 583 to 1,203 s each on 32 vCPUs (AMD EPYC, Intel Xeon).", "HSE06 relaxation of a reaction's end in our DFT code (231 atoms): 21 s on one H100.", "HSE06 single point with a search for lower states in our DFT code (231 atoms): 34 s on one H100.", "HISS single point with a search for lower states in our DFT code, 3 runs (233 atoms): 631 to 979 s each on 32 vCPUs (AMD EPYC, Intel Xeon).", "HISS single point with a search for lower states in our DFT code (231 atoms): 48 s on one H200.", "HISS single point with a search for lower states in our DFT code (231 atoms): 50 s on one H100.", "RPBE single point with a search for lower states in our DFT code, 4 runs (231 to 233 atoms): 99 to 151 s each on 16 vCPUs (AMD EPYC, Intel Xeon).", "RPBE single point with a search for lower states in our DFT code (231 atoms): 10 s on one H100.", "r²SCAN+rVV10 single point with a search for lower states in our DFT code, 4 runs (231 to 233 atoms): 115 to 152 s each on 16 vCPUs (AMD EPYC, Intel Xeon).", "r²SCAN+rVV10 single point with a search for lower states in our DFT code (231 atoms): 11 s on one H100.", "r²SCAN displacements of hydrogen in our DFT code, 3 runs (233 atoms): 342 to 568 s each on 16 vCPUs (AMD EPYC, Intel Xeon)."]}